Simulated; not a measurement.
{"formula": "Cs2BaThSe4", "space_group": "P2/m", "property": "spin–orbit splittings at the band edges", "method": {"name": "r²SCAN with spin–orbit coupling", "program": "dft", "known_error": "In our tests on 11 semiconductors with no atom heavier than tellurium, r²SCAN's split-off energies were typically 5% under the measured ones (in Carrier and Wei, arXiv:cond-mat/0403409), while its gaps are usually too narrow, and its spin splittings have had only one test against measurement (Sakano et al., arXiv:1205.3005)."}, "notes": ["The bands, and so the gap, were made self-consistent with spin–orbit coupling, with no atom moved.", "The crystal has an inversion, which with time reversal keeps every level twofold, so no band's spins are split.", "The remaining notes are on the crystal's structure and ground state.", "The gap in r²SCAN+rVV10 is typically 20 to 30% too narrow, by our tests."], "structure": {"cell": {"a": 7.989, "b": 4.507, "c": 8.693, "beta": 107.25}, "sites": [["Cs", "1a", 0, 0, 0], ["Cs", "1e", 0.5, 0.5, 0], ["Ba", "1f", 0, 0.5, 0.5], ["Th", "1g", 0.5, 0, 0.5], ["Se", "2m", 0.2664, 0, 0.6974], ["Se", "2n", 0.2937, 0.5, 0.3081]], "relaxed_in": "r²SCAN+rVV10", "starting_structure": "a calculated one from the Alexandria database"}, "values": {"r²SCAN_gap_without_the_coupling_eV": 2.23, "r²SCAN_gap_with_the_coupling_eV": 2.16, "valence_top_at": "Γ", "conduction_bottom_at": "Γ", "valence_spin_splitting_meV": 0, "valence_spin_splitting_coefficient_α_eV_Å": 0, "conduction_spin_splitting_meV": 0, "conduction_spin_splitting_coefficient_α_eV_Å": 0}, "ground_state": {"method": "r²SCAN+rVV10", "program": "dft", "energy_above_hull_meV_per_atom": 0, "magnetic_order": "none"}, "notes_on_the_results": {"notes": ["Without the coupling, neither edge is a threefold level that lies clear of the other bands, so no split-off energy is given."]}, "run_times": {"this_property": ["r²SCAN single point, 2 runs (8 atoms): 9 s (32 k-points) and 25 s (140 k-points) on 4 vCPUs (Intel Xeon).", "r²SCAN single point with band energies, 2 runs (8 atoms, 32 k-points): 13 s (bands at 10 k-points) and 17 s (bands at 88 k-points) on 4 vCPUs.", "r²SCAN+SOC single point with band energies (8 atoms, 32 k-points, with a search for the band edges over many further k-points): 10 s on 16 vCPUs (AMD EPYC).", "Together these used 6.9 vCPU-minutes."]}}